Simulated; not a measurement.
{"formula": "Ta2PdSe2S4", "space_group": "C2/m", "property": "Bader charges", "method": {"name": "r²SCAN+rVV10, with Bader's analysis of the density", "program": "our DFT code", "known_error": "In our tests on over 100 crystals, our DFT code's and VASP's mean charges of an element differed by 0.01 e in the median, and by about 0.3 e at most, in perchlorates, where our DFT code's match a calculation with all the electrons."}, "notes": ["Sites are numbered by element in the order of the structure's list, and are given only where an element's atoms differ by 0.05 e or more.", "A Bader charge is not an oxidation state: in a salt it's usually smaller, and in an alloy it also counts how the atoms share the space.", "Our own script averages the atoms' charges, and gives any maximum of the density on a bond between two like atoms of a non-metal or metalloid to those atoms.", "Electrons between the atoms, as in an electride, count as an atom's unless the density has a maximum there.", "The values leave out spin–orbit coupling."], "structure": {"cell": {"a": 12.204, "b": 3.308, "c": 10.013, "beta": 114.87}, "sites": [["Pd", "2a", 0, 0, 0], ["Ta", "4i", 0.3171, 0, 0.705], ["Se", "4i", 0.0041, 0, 0.2476], ["S", "4i", 0.2097, 0, 0.1269], ["S", "4i", 0.3336, 0, 0.4544]], "relaxed_in": "r²SCAN+rVV10", "starting_structure": "a calculated one, made by putting other elements into a structure from the Materials Project or the Crystallography Open Database and relaxing it with the learned potential PET-OMat"}, "values": {"mean_charges_e": {"Pd": 0.21, "Ta": 2.02, "Se": -0.53, "S": -0.8}, "charges_of_unlike_sites_e": {"S1": -0.74, "S2": -0.86}, "mean_basin_volumes_Å3": {"Pd": 17.8, "Ta": 12.1, "Se": 25.4, "S": 22.7}}, "ground_state": {"method": "r²SCAN+rVV10", "program": "our DFT code", "energy_above_hull_meV_per_atom": 0, "magnetic_order": "none"}, "run_times": {"this_property": ["Our DFT code, r²SCAN+rVV10 single point with Bader charges (9 atoms, 480 k-points): 18 s on 16 vCPUs (AMD EPYC)."]}}